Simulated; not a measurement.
{"material": "amorphous SiO₂/largely crystalline HfO₂ with an oxide layer of 50% Sm and 50% V", "family": "dipole layers between amorphous silica and largely crystalline hafnia", "design": {"dopant": "Sm", "codopant": "V", "share": 50}, "added_cations_1e14_per_cm2": {"Sm": 3.63, "V": 3.63}, "method": "Learned potentials made this structure. NEP89 quenched the two films, and PET-MAD relaxed them, and then, with every mass set to 25 u, melted the middle of the stack at 5000 K, held it at 3200 K for 4.5 ps, cooled it to 1400 K in 9 ps and then to 100 K, and relaxed it. r²SCAN in our DFT code at 500 eV (PAW, Γ point, dipole correction) then relaxed it for up to 12 steps, towards 0.12 eV/Å. Atoms tagged 0 stayed where the potentials put them, and those tagged 2 moved as one body. The undoped stacks' and crystalline oxides' values were calculated beforehand in our DFT code, with the same PAW files. A threshold shift is the vacuum step of a blank, which is the same stack with a layer of HfO₂, less this stack's. The learned potential is poor for open 4f shells, so it melted Y in place of Sm, and only the DFT relaxation tells the two apart. There Sm is trivalent, with its 4f electrons held in the core, so their levels are left out of the gap.", "check_against_measurements": "This method missed its check: for six elements, differences between mean shifts were 0.32 V off, where 0.25 was allowed and predicting no change gives 0.44. That supports a large change's direction, and not its size. The other quantities are unchecked. No measured shift was compared for Sm. No measured shift was compared for V.", "limits": "There is no silicon channel, gate metal or fixed charge, and the layer was put at the interface by hand. The potentials have no explicit long-range electrostatics. PET-MAD's energies favour large dipoles more than r²SCAN's do, so it probably exaggerates differences between layers. The slab's free faces can set its gap. The melt's height is fixed by an assumed volume for each oxide, which the added thickness mostly repeats.", "note": "This is one small glass. Its step scatters from glass to glass by 0.6 to 1.2 V, depending on the layer, so only the mean of many is a prediction. A state's shares are as our DFT code divides it among the atoms, and another division would give other shares.", "caution": "Some of these results are doubtful; see the notes after them.", "zero_of_the_shifts": "The blank only adds HfO₂ to HfO₂, which should shift nothing, yet its vacuum step lies 0.26 ± 0.05 V from that of the stack with no layer, for an unknown cause. So the zero of these shifts is unsure by about that much, and those from the blank were mostly more negative than the measured ones. This layer's mean shift is negative from the blank and positive from the stack with no layer, so the calculation doesn't show which way it moves a threshold.", "threshold_shift_of_all_cells_V": {"mean": -0.241, "standard_error": 0.066, "cells": 127, "mean_from_the_stack_with_no_layer": 0.026}, "r2SCAN": {"vacuum_step_hafnia_less_silica_eV": -1.505, "slab_gap_eV": 2.265, "highest_filled_state_shares": {"O": 0.95, "Si": 0.02, "Hf": 0.01, "Sm": 0.01, "V": 0.01}, "lowest_empty_state_shares": {"O": 0.24, "Si": 0.0, "Hf": 0.04, "Sm": 0.0, "V": 0.73}, "threshold_shift_V": 0.275, "largest_force_left_eV_per_angstrom": 0.094, "dopants": {"Sm": {"effective_coordination_number": 5.01, "oxygen_bond_angstrom": 2.291, "share_of_its_oxygens_on_Si": 0.44, "share_of_its_oxygens_on_Hf": 0.44}, "V": {"effective_coordination_number": 3.94, "oxygen_bond_angstrom": 1.718, "share_of_its_oxygens_on_Si": 0.06, "share_of_its_oxygens_on_Hf": 0.71}}, "Si_O_Si_bridges": 44, "oxygens_on_one_Si": 8, "O_O_bonds": 0}, "structure_from_the_learned_potentials": {"cell_angstrom": [10.5, 10.5, 30.0], "elements": "O Si O O Si Si O O O O O Si O Si O Si O O Si O O O O Si Si O Si O Si O Si O O O Si Si O O Si O O O Si O Si O Si Si Si O O O Si Si O O O Si O O O O O O O Si O O O O O O O O O Hf Hf O O O O O O O O Hf O O O O O O O Hf O O O O O O Hf Hf O O O O Hf O Hf Hf O O O Hf Hf O O O O Hf O O O Hf O Hf O O O Hf Hf Hf O Hf O Hf O Hf Hf Hf Hf O O Hf Sm Sm Sm O O O V O V O O V O O O O O V O O Sm O O O", "tags": "100000110010011000101101101111001010101110010001001100001110001000001010212211122222122112221212211112211111122111121221112122222222221111221111111111111111111111111111", "positions_angstrom": [[8.387, 9.363, 9.798], [5.124, 1.172, 6.398], [5.323, 3.706, 8.736], [8.865, 1.651, 6.1], [7.66, 2.62, 6.619], [10.136, 1.412, 7.07], [7.974, 0.674, 12.221], [1.352, 9.277, 10.43], [8.237, 4.099, 6.367], [4.528, 6.225, 8.742], [7.942, 8.003, 11.999], [8.641, 9.618, 8.227], [7.549, 8.554, 5.376], [5.628, 1.227, 14.509], [4.106, 1.329, 15.225], [0.167, 6.698, 8.762], [8.772, 8.165, 7.525], [3.753, 8.69, 9.202], [2.686, 9.89, 9.604], [9.89, 0.076, 7.949], [9.673, 4.274, 10.174], [5.42, 1.081, 12.902], [0.75, 8.021, 7.965], [8.842, 7.119, 13.058], [1.587, 10.273, 11.755], [2.434, 0.303, 8.261], [7.227, 8.67, 10.714], [10.249, 7.746, 13.478], [2.245, 3.974, 11.254], [3.323, 4.432, 10.15], [5.025, 7.752, 8.786], [9.002, 6.321, 5.557], [6.187, 1.811, 10.471], [10.246, 2.674, 8.099], [9.377, 1.496, 11.994], [6.013, 2.256, 8.932], [9.449, 1.707, 10.376], [3.163, 4.462, 7.338], [10.342, 2.872, 9.725], [1.177, 5.143, 11.693], [6.125, 9.759, 11.185], [3.552, 1.296, 6.017], [1.809, 5.321, 7.036], [2.05, 9.698, 13.203], [9.44, 5.14, 6.585], [1.423, 5.681, 8.589], [2.34, 0.419, 6.651], [10.18, 5.437, 11.159], [8.935, 7.883, 5.917], [7.305, 10.165, 7.503], [2.926, 0.398, 10.919], [9.266, 2.81, 12.875], [4.047, 4.688, 8.73], [1.264, 8.144, 6.416], [5.156, 1.198, 8.035], [0.493, 4.634, 6.316], [6.295, 7.704, 9.807], [6.428, 0.757, 11.688], [1.326, 2.862, 10.44], [9.471, 5.82, 8.063], [0.996, 1.225, 6.246], [10.416, 8.448, 5.512], [9.088, 5.631, 12.351], [2.024, 6.709, 6.17], [6.22, 2.295, 5.907], [6.49, 9.203, 6.455], [7.465, 2.416, 8.223], [5.609, 8.139, 7.31], [10.246, 6.839, 10.307], [2.268, 9.375, 6.129], [3.028, 3.639, 12.657], [5.518, 10.246, 5.72], [4.358, 5.06, 24.574], [2.954, 1.316, 20.461], [6.842, 10.308, 22.807], [8.317, 3.309, 24.193], [3.732, 2.696, 16.895], [5.912, 8.418, 17.1], [2.794, 3.092, 18.67], [1.593, 3.306, 22.808], [4.36, 8.558, 24.571], [6.84, 3.31, 22.811], [9.565, 3.317, 22.606], [4.361, 1.559, 24.571], [3.255, 4.966, 20.689], [5.728, 5.06, 23.101], [4.318, 10.311, 22.614], [3.053, 9.257, 15.668], [9.18, 3.992, 15.609], [1.593, 6.806, 22.81], [1.918, 1.554, 24.621], [9.612, 1.561, 24.56], [5.531, 1.629, 20.755], [0.479, 5.056, 23.093], [8.155, 1.436, 17.379], [7.172, 8.56, 24.622], [1.917, 5.053, 24.623], [7.363, 10.209, 19.101], [8.341, 5.035, 20.632], [4.538, 9.542, 18.8], [1.503, 1.503, 19.087], [0.482, 8.555, 23.091], [4.314, 6.811, 22.615], [5.762, 4.801, 20.986], [5.514, 8.7, 20.982], [5.418, 3.618, 18.85], [4.504, 10.012, 16.794], [0.286, 0.654, 12.271], [6.345, 8.474, 19.174], [0.483, 1.555, 23.09], [7.173, 1.558, 24.621], [2.72, 8.528, 20.934], [5.244, 1.367, 17.569], [6.692, 1.698, 19.013], [9.412, 6.801, 20.49], [1.918, 8.557, 24.621], [0.505, 5.443, 20.929], [6.842, 6.808, 22.811], [1.595, 10.306, 22.805], [9.396, 3.137, 20.406], [0.817, 7.762, 16.332], [2.006, 6.949, 18.754], [9.611, 5.061, 24.567], [4.072, 3.207, 20.383], [9.613, 8.557, 24.562], [8.318, 6.807, 24.195], [4.313, 3.314, 22.616], [9.565, 6.81, 22.606], [7.171, 5.058, 24.624], [3.063, 3.305, 24.2], [8.319, 10.307, 24.191], [5.73, 1.558, 23.1], [9.568, 10.309, 22.606], [3.065, 10.305, 24.197], [0.044, 8.508, 20.96], [0.137, 3.36, 16.609], [0.346, 1.654, 20.904], [2.269, 6.591, 20.703], [3.065, 6.805, 24.2], [5.731, 8.559, 23.099], [3.898, 9.975, 20.643], [6.68, 6.36, 18.938], [0.018, 2.906, 18.637], [9.119, 10.088, 20.485], [1.783, 7.788, 14.329], [7.234, 8.475, 15.456], [7.838, 4.037, 13.986], [10.488, 1.095, 16.201], [7.827, 3.422, 19.004], [10.263, 0.037, 18.791], [3.996, 4.662, 13.888], [0.98, 5.144, 16.946], [9.349, 0.312, 17.227], [9.766, 6.782, 18.494], [2.622, 0.752, 17.461], [0.752, 6.691, 17.605], [7.858, 6.747, 14.299], [1.906, 2.754, 15.857], [8.078, 8.304, 20.399], [8.842, 9.379, 16.513], [5.548, 4.807, 13.365], [6.736, 4.819, 19.622], [4.17, 4.138, 15.554], [8.291, 1.506, 20.566], [1.967, 0.617, 15.102], [3.239, 6.182, 13.931], [6.003, 10.253, 15.173], [6.603, 2.434, 14.799]]}, "structure_after_r2SCAN": {"cell_angstrom": [10.5, 10.5, 30.0], "elements": "O Si O O Si Si O O O O O Si O Si O Si O O Si O O O O Si Si O Si O Si O Si O O O Si Si O O Si O O O Si O Si O Si Si Si O O O Si Si O O O Si O O O O O O O Si O O O O O O O O O Hf Hf O O O O O O O O Hf O O O O O O O Hf O O O O O O Hf Hf O O O O Hf O Hf Hf O O O Hf Hf O O O O Hf O O O Hf O Hf O O O Hf Hf Hf O Hf O Hf O Hf Hf Hf Hf O O Hf Sm Sm Sm O O O V O V O O V O O O O O V O O Sm O O O", "tags": "100000110010011000101101101111001010101110010001001100001110001000001010212211122222122112221212211112211111122111121221112122222222221111221111111111111111111111111111", "positions_angstrom": [[8.392, 9.35, 9.801], [5.124, 1.172, 6.398], [5.323, 3.706, 8.736], [8.865, 1.651, 6.1], [7.66, 2.62, 6.619], [10.136, 1.412, 7.07], [7.958, 0.682, 12.236], [1.287, 9.259, 10.314], [8.237, 4.099, 6.367], [4.528, 6.225, 8.742], [7.852, 7.991, 12.009], [8.641, 9.618, 8.227], [7.549, 8.554, 5.376], [5.479, 1.251, 14.374], [3.942, 1.351, 15.029], [0.167, 6.698, 8.762], [8.772, 8.165, 7.525], [3.753, 8.69, 9.202], [2.667, 9.866, 9.571], [9.89, 0.076, 7.949], [9.657, 4.233, 10.129], [5.349, 1.148, 12.764], [0.75, 8.021, 7.965], [8.748, 7.018, 12.987], [1.538, 10.176, 11.675], [2.434, 0.303, 8.261], [7.212, 8.67, 10.692], [10.11, 7.672, 13.462], [2.215, 3.926, 11.208], [3.298, 4.424, 10.133], [5.025, 7.752, 8.786], [9.002, 6.321, 5.557], [6.241, 1.838, 10.455], [10.246, 2.674, 8.099], [9.389, 1.461, 11.985], [6.013, 2.256, 8.932], [9.454, 1.65, 10.367], [3.163, 4.462, 7.338], [10.328, 2.829, 9.714], [1.144, 5.088, 11.67], [6.124, 9.78, 11.141], [3.552, 1.296, 6.017], [1.809, 5.321, 7.036], [1.981, 9.5, 13.058], [9.44, 5.14, 6.585], [1.423, 5.681, 8.589], [2.34, 0.419, 6.651], [10.163, 5.397, 11.105], [8.935, 7.883, 5.917], [7.305, 10.165, 7.503], [2.89, 0.335, 10.907], [9.354, 2.782, 12.849], [4.047, 4.688, 8.73], [1.264, 8.144, 6.416], [5.156, 1.198, 8.035], [0.493, 4.634, 6.316], [6.289, 7.697, 9.801], [6.431, 0.77, 11.649], [1.314, 2.809, 10.407], [9.471, 5.82, 8.063], [0.996, 1.225, 6.246], [10.416, 8.448, 5.512], [9.022, 5.579, 12.235], [2.024, 6.709, 6.17], [6.22, 2.295, 5.907], [6.49, 9.203, 6.455], [7.465, 2.416, 8.223], [5.609, 8.139, 7.31], [10.243, 6.823, 10.303], [2.268, 9.375, 6.129], [2.983, 3.535, 12.591], [5.518, 10.246, 5.72], [4.102, 5.117, 24.256], [2.718, 1.364, 20.144], [6.586, 10.366, 22.488], [8.061, 3.367, 23.875], [3.619, 2.751, 16.66], [5.772, 8.451, 16.859], [2.564, 3.166, 18.37], [1.336, 3.363, 22.489], [4.104, 8.615, 24.252], [6.583, 3.368, 22.492], [9.308, 3.375, 22.288], [4.104, 1.616, 24.253], [3.039, 5.019, 20.381], [5.471, 5.117, 22.782], [4.061, 10.368, 22.295], [2.938, 9.216, 15.471], [9.057, 4.12, 15.564], [1.336, 6.863, 22.491], [1.662, 1.611, 24.303], [9.356, 1.619, 24.241], [5.292, 1.691, 20.483], [0.223, 5.114, 22.774], [7.874, 1.483, 17.115], [6.916, 8.618, 24.304], [1.661, 5.111, 24.304], [7.124, 10.241, 18.847], [8.099, 5.104, 20.318], [4.287, 9.488, 18.524], [1.279, 1.577, 18.779], [0.226, 8.612, 22.772], [4.058, 6.869, 22.297], [5.53, 4.839, 20.665], [5.267, 8.755, 20.699], [5.177, 3.654, 18.524], [4.337, 10.014, 16.562], [0.286, 0.594, 12.278], [6.117, 8.493, 18.912], [0.226, 1.613, 22.771], [6.917, 1.616, 24.302], [2.464, 8.595, 20.652], [5.02, 1.353, 17.374], [6.478, 1.737, 18.756], [9.187, 6.841, 20.171], [1.662, 8.615, 24.303], [0.28, 5.498, 20.624], [6.585, 6.866, 22.493], [1.339, 10.364, 22.486], [9.173, 3.209, 20.096], [0.625, 8.168, 16.28], [1.841, 6.992, 18.481], [9.355, 5.119, 24.248], [3.839, 3.255, 20.079], [9.356, 8.615, 24.244], [8.062, 6.865, 23.876], [4.056, 3.372, 22.298], [9.309, 6.868, 22.287], [6.914, 5.116, 24.306], [2.807, 3.362, 23.882], [8.062, 10.365, 23.873], [5.473, 1.616, 22.781], [9.312, 10.367, 22.287], [2.808, 10.363, 23.879], [-0.2, 8.567, 20.63], [0.137, 3.617, 16.397], [0.112, 1.729, 20.594], [2.058, 6.642, 20.434], [2.808, 6.862, 23.882], [5.474, 8.617, 22.781], [3.649, 10.019, 20.332], [6.44, 6.386, 18.604], [-0.14, 3.093, 18.37], [8.874, 10.135, 20.17], [1.714, 7.626, 14.28], [7.12, 8.47, 15.178], [7.735, 4.024, 13.865], [10.295, 1.394, 15.996], [7.596, 3.477, 18.708], [10.02, 0.144, 18.491], [4.003, 4.607, 13.7], [0.922, 5.515, 16.342], [9.16, 0.488, 16.917], [9.575, 6.784, 18.173], [2.388, 0.775, 17.21], [0.58, 6.892, 17.324], [7.743, 6.559, 14.174], [1.837, 2.879, 15.592], [7.846, 8.318, 20.095], [8.757, 9.587, 16.088], [5.516, 4.713, 13.072], [6.504, 4.854, 19.299], [4.195, 4.187, 15.388], [8.075, 1.564, 20.26], [1.729, 0.63, 14.887], [3.302, 6.133, 13.671], [5.82, 10.261, 14.968], [6.46, 2.418, 14.76]]}, "notes_on_the_results": {"known_limit": "Where our DFT code holds a lanthanide's 4f shell in the core, it uses pslibrary's PAW files with an added f projector. That projector was set by agreement with VASP, so a repeat in VASP isn't wholly independent. "}, "run_times": ["melt and quench of 2 cells with the learned potential PET-MAD, 64 runs (168 atoms): 2,203 to 5,305 s each on 4 vCPUs (AMD EPYC, Intel Xeon).", "r²SCAN relaxation in our DFT code, 128 runs (168 atoms): 153 to 782 s each on 16 vCPUs (AMD EPYC, Intel Xeon).", "HSE06 single point in our DFT code, 4 runs (168 atoms): 536 to 917 s each on 16 vCPUs (AMD EPYC)."]}